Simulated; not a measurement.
{"formula": "HoAsO4", "space_group": "I4_1/amd", "property": "point defect", "of": {"defect": "Mo on As's site"}, "method": {"name": "DD-RSH-CAM supercell at one k-point, with the atoms held where r²SCAN left them after a search in PBEsol, and corrected for its size", "program": "VASP 6.6.1, with our DFT code for the band gap and the permittivities, and pydefect 0.10.1 for the correction", "known_error": "Seventeen donors' levels were 0.19 eV from measured ones on average, but the six deeper than 0.1 eV were 0.4 off and the worst 1.7."}, "notes": ["Charges from +1 to −3 were calculated, in a supercell of 72 atoms whose images lie 9.9 Å apart. There, at one mean-value k-point, away from Γ, VASP relaxed 21 defect structures with PBEsol, and then, with r²SCAN, the best at each charge that the defect held. A relaxation stops, often at its first step in the second functional, once it is predicted to gain under 4 meV more in the first or 8 meV in the second, and that gain is counted. One that runs out of steps may have up to 50 meV left. The size correction (after Kumagai and Oba) uses a static permittivity of 8.8 to 10.1 by axis.", "Where Mo has a partly filled d or f shell, its levels are less sure, since its structures and spins come from semilocal functionals, and a hybrid too can misplace such a shell.", "Only the nearest neighbours are listed, so longer bonds may be left out.", "In our tests on nine oxides of Zn, Cd or main-group metals, DD-RSH-CAM's gap was always wider than the measured one, by 0.7 eV on average. So this gap may be too wide, and levels may lie nearer one edge or both than is given.", "The remaining notes are on the crystal's structure and ground state.", "Ho is calculated as trivalent, with its 4f electrons held in the core, so their moment and levels are left out. Its PAW file is pslibrary's, regenerated with an added f projector that was set by agreement with VASP.", "The gap in r²SCAN is usually too narrow, but the 4f levels that are left out, above all Pr's and Tb's, can really lie inside a wide gap, and make the real one narrower still."], "caution": "Some of these results are doubtful; see the notes after them.", "values": {"host_band_gap_eV": 8.12, "stable_charges": null, "transition_levels": [{"charges": "+1/0", "above_valence_band_eV": 5.08, "below_conduction_band_eV": 3.04}, {"charges": "0/-2", "above_valence_band_eV": null, "below_conduction_band_eV": null}]}, "structure": {"origin_choice": 2, "cell": {"a": 7.027, "c": 6.264}, "sites": [["Ho", "4a", 0, 0.75, 0.125], ["As", "4b", 0, 0.25, 0.375], ["O", "16h", 0, 0.068, 0.1995]], "relaxed_in": "r²SCAN", "starting_structure": "a calculated one from the Materials Project"}, "ground_state": {"method": "r²SCAN", "program": "our DFT code", "energy_above_hull_meV_per_atom": 0, "magnetic_order_without_4f_moments": "none"}, "notes_on_the_results": {"notes": ["VASP then ran DD-RSH-CAM on five of the defect's structures and on the perfect cell, with the atoms held. Those are the states that were stable in r²SCAN or might become so, with any other spin that lay lowest in PBEsol but that neither of the two could hold, and the hybrid hasn't tested any other charge. The valence-band top is the perfect cell's highest level, moved by r²SCAN's step from its k-point to the true top, and the gap of 8.1 eV is DD-RSH-CAM's by our DFT code. The 4f electrons of Ho are held in the core, so any band edge, level or trapping that they would bring is left out. DD-RSH-CAM's share of exact exchange falls from 100% at short range to 30% at long range, which is the inverse of the crystal's electronic permittivity, and is half way between at 0.3 Å.", "At a charge of −1 it was run only without spin, between two states that have spin. So a lower state there may have been missed, and the level that skips it isn't settled.", "As the Fermi level rises through the gap, the defect's charge seems to go from +1 to 0, then −2. (+1/0) lies 5.08 eV above the valence-band top and 3.04 eV below the conduction-band bottom. (0/−2) isn't settled, and came out 6.80 eV above the valence-band top and 1.32 eV below the conduction-band bottom. It takes more than one electron at once (negative U), and there the charge −1 lies 0.78 eV higher.", "Counting from the valence-band top, the study from r²SCAN's energies, in HSE06's gap of 6.1 eV, has (+1/0) at 4.27 eV; (0/−1) at 4.78 eV; (−1/−2) at 5.30 eV; (−2/−3) at 5.80 eV. That puts (+1/0) 1.81 eV, (0/−1) 1.29 eV, (−1/−2) 0.78 eV and (−2/−3) 0.27 eV below HSE06's conduction-band bottom.", "At a charge of +1, it has 4 O at 1.76 Å, where As had 4 O at 1.69 Å. At a charge of 0, with one unpaired electron and 86% of the atoms' spin on one Mo, it has 4 O at 1.82 Å, where As had 4 O at 1.69 Å. At a charge of −2, with one unpaired electron and 84% of the atoms' spin on one Mo, it has 5 O at 1.82 to 1.94 Å, where As had 4 O at 1.69 Å, and lies 0.5 Å off the site, and one O atom has moved 1.6 Å towards the defect's site.", "At a charge of −3, DD-RSH-CAM leaves a force of 1.6 eV/Å, net of any in the perfect cell, on an atom of a localised state that misses being stable by 0.28 eV, so that state might gain up to some tenths of an eV by relaxing.", "The remaining notes are on the crystal's structure and ground state.", "Only estimates put some other structures of this formula higher, so one may still be lower. They rest partly on a stored DFT result in our DFT code's r²SCAN+rVV10, shifted by a fit to the scale of our DFT code's r²SCAN, and partly on a structure that a learned potential relaxed, and DFT didn't."]}, "run_times": {"this_property": ["Our DFT code, r²SCAN DFPT permittivity and Born charges with their ground state (12 atoms, 4×4×4 k-mesh, 4×4×4 k-mesh for the field's response in a reduced basis, 8×8×8 k-mesh for the sum of the electric susceptibility): 1.9 min on 4 vCPUs (Intel Xeon 6975P-C).", "Our DFT code, RPA@r²SCAN dielectric matrix at one q-point with its ground state (12 atoms, 4 k-points, 645 empty bands, 150 eV screening cutoff): 8 s on 16 vCPUs (AMD EPYC).", "Our DFT code, DD-RSH-CAM single point (12 atoms, 32 k-points): 15 s on 16 vCPUs (AMD EPYC).", "Our DFT code, DD-RSH-CAM's screened stand-in single point with band energies (12 atoms, 32 k-points, bands at 2 k-points): 29 s on 16 vCPUs (AMD EPYC).", "Our DFT code, r²SCAN single point (12 atoms, 4×4×4 k-mesh): 6 s on 4 vCPUs (AMD EPYC).", "Our DFT code, HSE06 single point with band energies (12 atoms, 32 k-points, bands at 2 k-points): 26 s on 16 vCPUs (AMD EPYC).", "Our DFT code, r²SCAN single point with band energies (12 atoms, 5×5×5 k-mesh, bands at 4 k-points): 6 s on 4 vCPUs (AMD EPYC).", "Our DFT code, r²SCAN DFPT Γ-point phonons, permittivity and Born charges with their ground state (12 atoms, 4×4×4 k-mesh, 4×4×4 k-mesh for the field's response in a reduced basis, 8×8×8 k-mesh for the sum of the electric susceptibility): 3.0 min on 16 vCPUs (AMD EPYC).", "pydefect, finite-size charge corrections, 26 runs: 2 to 3 s each on 4 vCPUs (AMD EPYC), summing to 59 s.", "Its runs, timed or not, include those on the perfect crystal, and the semilocal search for the defect's structures."]}}